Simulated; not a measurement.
{"material": "amorphous SiO₂/largely crystalline HfO₂ with an oxide layer of 50% Ba and 50% Mg, at 10.9×10¹⁴ cations/cm²", "family": "thinner and thicker dipole layers between amorphous silica and largely crystalline hafnia", "design": {"dopant": "Ba", "codopant": "Mg", "share": 50, "cations": 12}, "added_cations_1e14_per_cm2": {"Ba": 5.44, "Mg": 5.44}, "method": "Learned potentials made this structure. NEP89 quenched the two films, and PET-MAD relaxed them, and then, with every mass set to 25 u, melted the middle of the stack at 5000 K, held it at 3200 K for 4.5 ps, cooled it to 1400 K in 9 ps and then to 100 K, and relaxed it. r²SCAN at 500 eV (PAW, Γ point, dipole correction) then relaxed it for up to 12 steps, towards 0.12 eV/Å. Atoms tagged 0 stayed where the potentials put them, and those tagged 2 moved as one body. The undoped stacks' and crystalline oxides' values were calculated beforehand in the DFT code, with the same PAW files. A threshold shift is the vacuum step of a blank, which is the same stack with a layer of HfO₂, less this stack's. The blank's layer has as many cations as this one. What HSE06 adds to the blank is taken from a blank with eight. No cell was tested for whether bonds still join the silica to the hafnia.", "check_against_measurements": "At this dose the method failed its check. With La, Al and Y, mean shifts from the blank were 0.37 V off, where predicting no shift gives 0.29, though the three came out in the measured order. From the stack with no layer, which wasn't the check's zero, they were 0.20 V off. The measured values were interpolated or scaled from other doses, and the other elements and quantities are unchecked at this one. No measured shift was compared for Ba. Measured with Mg alone, in other stacks: −0.2 V (Ritzenthaler et al., ICICDT 2015) and −0.5 V (Sato et al., VLSI Symposium 2008), both at unknown doses.", "limits": "There is no silicon channel, gate metal or fixed charge, and the layer was put at the interface by hand. The potentials have no explicit long-range electrostatics. PET-MAD's energies favour large dipoles more than r²SCAN's do, so it probably exaggerates differences between layers. The slab's free faces can set its gap. The melt's height is fixed by an assumed volume for each oxide, which the added thickness mostly repeats.", "note": "This is one small glass. Its step scatters from glass to glass by 0.6 to 1.2 V, depending on the layer, so only the mean of many is a prediction. A state's shares are as the DFT code divides it among the atoms, and another division would give other shares.", "zero_of_the_shifts": "The blank only adds HfO₂ to HfO₂, which should shift nothing, yet its vacuum step lies 0.41 ± 0.05 V from that of the stack with no layer, for an unknown cause. So the zero of these shifts is unsure by about that much, and those from the blank were mostly more negative than the measured ones.", "threshold_shift_of_all_cells_V": {"mean": -1.386, "standard_error": 0.094, "cells": 127, "mean_from_the_stack_with_no_layer": -0.976}, "r2SCAN": {"vacuum_step_hafnia_less_silica_eV": -0.854, "slab_gap_eV": 4.034, "highest_filled_state_shares": {"O": 0.91, "Si": 0.0, "Hf": 0.0, "Ba": 0.04, "Mg": 0.04}, "lowest_empty_state_shares": {"O": 0.58, "Si": 0.04, "Hf": 0.04, "Ba": 0.22, "Mg": 0.11}, "threshold_shift_V": -0.584, "largest_force_left_eV_per_angstrom": 0.097, "dopants": {"Ba": {"effective_coordination_number": 5.2, "oxygen_bond_angstrom": 2.705, "share_of_its_oxygens_on_Si": 0.7, "share_of_its_oxygens_on_Hf": 0.37}, "Mg": {"effective_coordination_number": 3.73, "oxygen_bond_angstrom": 1.982, "share_of_its_oxygens_on_Si": 0.42, "share_of_its_oxygens_on_Hf": 0.53}}, "Si_O_Si_bridges": 40, "oxygens_on_one_Si": 16, "O_O_bonds": 0}, "structure_from_the_learned_potentials": {"cell_angstrom": [10.5, 10.5, 30.0], "elements": "O Si Si O O Si Si O O Si O O O O O O Si Si O O O O O Si O O O O O Si O O Si Si Si O O O O O Si O Si O O Si O Si O O O O O O Si Si Si O Si O Si O O O O O Si Si Si O O O O O Hf O O O O O Hf O Hf O Hf O O O O Hf O O O O O Hf O Hf Hf O Hf O O Hf Hf O O O O Hf O O Hf O O Hf Hf O Hf Hf O Hf Hf O O O Hf O O O O Hf O Hf O O Hf Hf O O O O O O O Ba Mg Mg Ba Mg O Ba O O Ba Mg O O O O O Mg O Ba Mg O O Ba", "tags": "100010010110110111110011000011111010011100101100100110011100101100100111222212212121221211222221122221211212112212211212111111212112211222111111111111111111111111111111", "positions_angstrom": [[3.664, 3.963, 9.305], [0.858, 0.258, 6.488], [0.683, 7.931, 6.14], [0.767, 7.976, 7.771], [0.025, 3.212, 15.272], [5.648, 7.048, 6.395], [1.409, 3.101, 6.554], [3.402, 1.27, 9.504], [6.904, 7.275, 5.343], [3.271, 7.168, 15.866], [0.482, 10.287, 14.95], [8.52, 2.298, 8.016], [2.42, 4.915, 12.703], [5.264, 0.135, 11.554], [2.857, 6.079, 7.86], [4.466, 8.035, 16.487], [3.85, 5.071, 13.54], [2.677, 2.642, 9.382], [9.138, 7.596, 11.156], [2.052, 8.933, 9.972], [10.346, 3.455, 6.295], [1.143, 9.414, 5.606], [1.934, 8.14, 15.476], [9.342, 9.238, 11.036], [4.306, 6.373, 5.739], [8.108, 4.556, 6.794], [7.948, 8.412, 7.427], [8.141, 2.042, 5.543], [7.893, 9.964, 11.23], [7.796, 2.695, 9.39], [8.1, 5.233, 11.703], [1.805, 5.55, 10.273], [5.029, 6.808, 11.39], [8.178, 8.204, 5.807], [6.548, 0.076, 10.594], [1.36, 10.481, 8.011], [1.685, 6.778, 5.613], [8.99, 3.112, 10.394], [6.085, 9.585, 9.355], [10.345, 9.711, 12.153], [8.206, 0.493, 6.096], [6.148, 6.028, 7.543], [8.986, 3.89, 11.831], [6.993, 0.261, 7.191], [2.427, 6.081, 16.751], [1.992, 9.788, 14.991], [1.627, 2.932, 8.14], [8.802, 3.104, 6.619], [9.935, 9.469, 9.538], [5.395, 8.51, 7.124], [6.852, 3.969, 9.045], [8.531, 2.874, 12.952], [4.282, 6.428, 10.001], [9.749, 0.4, 6.611], [2.838, 5.842, 6.266], [1.538, 4.423, 11.427], [8.02, 6.506, 10.713], [6.562, 7.138, 10.979], [6.639, 9.308, 7.86], [1.596, 1.596, 5.92], [9.549, 4.236, 16.007], [2.412, 4.269, 5.981], [3.679, 6.417, 14.469], [6.877, 1.556, 10.046], [9.667, 7.594, 5.617], [8.064, 9.692, 5.102], [3.174, 5.503, 9.317], [0.899, 9.18, 8.862], [7.376, 5.182, 8.112], [8.258, 6.09, 9.151], [8.0, 3.796, 16.275], [1.848, 2.942, 10.84], [4.639, 6.521, 23.087], [4.309, 8.27, 24.898], [3.161, 10.021, 24.472], [7.118, 4.771, 24.852], [8.511, 4.781, 20.999], [9.562, 8.274, 24.895], [7.161, 10.024, 22.892], [10.342, 4.674, 17.474], [0.497, 1.271, 23.366], [10.082, 8.289, 17.378], [5.754, 4.77, 23.374], [8.873, 10.101, 19.14], [3.164, 3.021, 24.47], [1.866, 4.776, 24.848], [0.955, 3.119, 19.372], [7.167, 6.515, 22.89], [3.673, 2.949, 19.127], [9.929, 8.318, 19.504], [4.637, 3.021, 23.079], [4.635, 10.024, 23.087], [9.888, 6.525, 23.082], [1.864, 1.271, 24.838], [9.561, 4.776, 24.898], [2.327, 10.023, 20.786], [3.238, 8.155, 20.599], [8.417, 6.521, 24.475], [5.752, 1.273, 23.377], [9.559, 1.267, 24.894], [8.415, 3.022, 24.48], [2.747, 9.849, 13.569], [1.911, 3.025, 22.886], [2.331, 3.017, 20.757], [4.953, 4.639, 19.385], [7.167, 3.022, 22.894], [0.884, 1.271, 21.2], [9.887, 3.025, 23.09], [0.74, 4.862, 21.237], [10.159, 1.319, 19.545], [9.881, 10.021, 23.077], [7.12, 8.271, 24.844], [9.978, 4.718, 19.579], [1.911, 10.018, 22.885], [1.916, 6.521, 22.886], [7.527, 2.953, 20.832], [7.304, 6.549, 20.758], [4.306, 1.276, 24.898], [4.903, 1.193, 19.352], [3.163, 6.52, 24.473], [3.248, 5.009, 20.496], [7.418, 10.035, 20.762], [2.002, 6.584, 20.807], [5.82, 6.591, 19.284], [8.713, 6.475, 19.11], [0.361, 1.158, 17.654], [0.502, 4.775, 23.371], [3.467, 10.249, 18.934], [1.868, 8.273, 24.842], [6.262, 3.004, 19.256], [0.68, 8.172, 21.248], [8.415, 10.02, 24.474], [7.118, 1.275, 24.853], [0.454, 6.602, 16.918], [6.049, 8.274, 21.305], [4.308, 4.767, 24.893], [0.501, 8.275, 23.367], [5.75, 8.272, 23.374], [8.502, 8.263, 20.928], [6.061, 1.27, 21.178], [6.002, 4.744, 21.201], [0.905, 9.841, 19.403], [9.67, 5.851, 15.51], [8.61, 1.235, 21.053], [6.093, 9.96, 19.248], [1.572, 7.794, 12.309], [6.439, 3.074, 17.278], [4.93, 8.403, 19.659], [6.109, 2.178, 13.634], [3.695, 10.024, 10.173], [4.962, 5.519, 12.412], [2.308, 3.154, 16.77], [0.041, 4.41, 12.014], [5.418, 1.382, 17.303], [6.863, 6.486, 16.865], [4.801, 10.252, 16.325], [0.82, 6.562, 19.084], [8.929, 2.973, 19.239], [5.292, 4.665, 17.414], [3.403, 1.252, 20.971], [4.17, 3.742, 14.322], [1.841, 10.384, 17.793], [5.713, 10.392, 14.617], [8.989, 0.078, 16.45], [4.693, 9.603, 13.185], [2.834, 0.077, 16.138], [4.298, 8.094, 11.99], [0.38, 1.554, 13.098]]}, "structure_after_r2SCAN": {"cell_angstrom": [10.5, 10.5, 30.0], "elements": "O Si Si O O Si Si O O Si O O O O O O Si Si O O O O O Si O O O O O Si O O Si Si Si O O O O O Si O Si O O Si O Si O O O O O O Si Si Si O Si O Si O O O O O Si Si Si O O O O O Hf O O O O O Hf O Hf O Hf O O O O Hf O O O O O Hf O Hf Hf O Hf O O Hf Hf O O O O Hf O O Hf O O Hf Hf O Hf Hf O Hf Hf O O O Hf O O O O Hf O Hf O O Hf Hf O O O O O O O Ba Mg Mg Ba Mg O Ba O O Ba Mg O O O O O Mg O Ba Mg O O Ba", "tags": "100010010110110111110011000011111010011100101100100110011100101100100111222212212121221211222221122221211212112212211212111111212112211222111111111111111111111111111111", "positions_angstrom": [[3.723, 3.927, 9.222], [0.858, 0.258, 6.488], [0.683, 7.931, 6.14], [0.767, 7.976, 7.771], [0.361, 3.09, 15.314], [5.648, 7.048, 6.395], [1.409, 3.101, 6.554], [3.442, 1.236, 9.457], [6.904, 7.275, 5.343], [3.616, 7.067, 15.806], [0.747, 10.166, 14.978], [8.52, 2.298, 8.016], [2.547, 4.839, 12.728], [5.306, 0.122, 11.536], [2.857, 6.079, 7.86], [4.845, 7.91, 16.389], [4.036, 4.986, 13.462], [2.724, 2.619, 9.345], [9.219, 7.59, 11.135], [2.046, 8.93, 9.979], [10.346, 3.455, 6.295], [1.143, 9.414, 5.606], [2.278, 8.044, 15.46], [9.386, 9.238, 11.045], [4.306, 6.373, 5.739], [8.108, 4.556, 6.794], [7.948, 8.412, 7.427], [8.141, 2.042, 5.543], [7.923, 9.937, 11.252], [7.827, 2.717, 9.401], [8.225, 5.236, 11.724], [1.951, 5.54, 10.304], [5.112, 6.773, 11.294], [8.178, 8.204, 5.807], [6.596, 0.062, 10.59], [1.36, 10.481, 8.011], [1.685, 6.778, 5.613], [9.039, 3.157, 10.368], [6.134, 9.578, 9.359], [10.394, 9.707, 12.161], [8.206, 0.493, 6.096], [6.148, 6.028, 7.543], [9.107, 3.883, 11.829], [6.993, 0.261, 7.191], [2.836, 5.967, 16.73], [2.265, 9.691, 15.004], [1.627, 2.932, 8.14], [8.802, 3.104, 6.619], [9.941, 9.494, 9.535], [5.395, 8.51, 7.124], [6.852, 3.969, 9.045], [8.711, 2.841, 12.948], [4.428, 6.391, 9.877], [9.749, 0.4, 6.611], [2.838, 5.842, 6.266], [1.666, 4.398, 11.437], [8.107, 6.489, 10.708], [6.656, 7.132, 10.967], [6.639, 9.308, 7.86], [1.596, 1.596, 5.92], [9.945, 4.124, 16.115], [2.412, 4.269, 5.981], [3.95, 6.335, 14.386], [6.951, 1.556, 10.087], [9.667, 7.594, 5.617], [8.064, 9.692, 5.102], [3.263, 5.475, 9.283], [0.899, 9.18, 8.862], [7.376, 5.182, 8.112], [8.294, 6.067, 9.139], [8.403, 3.706, 16.406], [1.953, 2.926, 10.824], [5.229, 6.339, 23.164], [4.898, 8.088, 24.974], [3.75, 9.838, 24.548], [7.707, 4.589, 24.928], [9.069, 4.613, 21.086], [10.152, 8.091, 24.972], [7.75, 9.842, 22.969], [10.813, 4.485, 17.55], [1.086, 1.089, 23.442], [10.643, 8.199, 17.495], [6.343, 4.588, 23.45], [9.382, 9.926, 19.249], [3.753, 2.838, 24.546], [2.455, 4.594, 24.924], [1.49, 2.939, 19.444], [7.756, 6.333, 22.967], [4.194, 2.766, 19.21], [10.474, 8.155, 19.619], [5.226, 2.839, 23.155], [5.224, 9.841, 23.164], [10.477, 6.342, 23.159], [2.454, 1.089, 24.914], [10.151, 4.594, 24.975], [2.88, 9.855, 20.856], [3.78, 7.986, 20.635], [9.006, 6.339, 24.552], [6.341, 1.091, 23.453], [10.149, 1.084, 24.97], [9.004, 2.84, 24.557], [2.931, 9.795, 13.538], [2.501, 2.843, 22.962], [2.875, 2.841, 20.831], [5.484, 4.449, 19.452], [7.756, 2.839, 22.97], [1.457, 1.113, 21.285], [10.477, 2.843, 23.166], [1.313, 4.678, 21.309], [10.685, 1.15, 19.666], [10.47, 9.839, 23.154], [7.71, 8.088, 24.92], [10.514, 4.543, 19.674], [2.501, 9.836, 22.961], [2.505, 6.338, 22.962], [8.05, 2.782, 20.893], [7.868, 6.367, 20.822], [4.895, 1.093, 24.974], [5.419, 1.001, 19.401], [3.753, 6.338, 24.55], [3.801, 4.843, 20.562], [7.949, 9.861, 20.84], [2.557, 6.407, 20.886], [6.379, 6.391, 19.336], [9.269, 6.31, 19.183], [0.821, 0.989, 17.735], [1.092, 4.593, 23.447], [3.934, 10.122, 18.955], [2.457, 8.091, 24.919], [6.788, 2.811, 19.286], [1.246, 7.987, 21.326], [9.004, 9.838, 24.55], [7.707, 1.093, 24.929], [0.896, 6.455, 17.043], [6.61, 8.088, 21.374], [4.897, 4.584, 24.969], [1.09, 8.092, 23.444], [6.339, 8.09, 23.45], [9.053, 8.086, 21.023], [6.614, 1.098, 21.234], [6.564, 4.544, 21.258], [1.406, 9.705, 19.523], [10.041, 5.744, 15.659], [9.158, 1.064, 21.147], [6.604, 9.771, 19.323], [1.623, 7.776, 12.339], [6.836, 2.888, 17.296], [5.497, 8.178, 19.752], [6.276, 2.043, 13.525], [3.704, 10.005, 10.215], [5.062, 5.452, 12.265], [2.644, 2.963, 16.894], [0.16, 4.408, 11.992], [5.867, 1.17, 17.327], [7.256, 6.288, 16.844], [5.132, 10.123, 16.28], [1.363, 6.381, 19.155], [9.462, 2.803, 19.34], [5.711, 4.482, 17.466], [3.969, 1.064, 21.05], [4.41, 3.65, 14.21], [2.275, 10.171, 17.852], [5.915, 10.295, 14.513], [9.384, -0.074, 16.633], [4.845, 9.496, 13.138], [3.153, -0.046, 16.136], [4.349, 8.049, 11.882], [0.574, 1.515, 13.175]]}, "run_times": ["melt and quench of 2 cells with the learned potential PET-MAD, 64 runs (168 atoms): 2,081 to 5,093 s each on 4 vCPUs (AMD EPYC, Intel Xeon).", "r²SCAN relaxation, 127 runs (168 atoms): 87 to 958 s each on 16 vCPUs (AMD EPYC, Intel Xeon).", "HSE06 single point, 4 runs (168 atoms): 447 to 773 s each on 16 vCPUs (AMD EPYC, Intel Xeon)."]}